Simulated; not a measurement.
{"material": "amorphous Hf₃₉Al₃₆Ti₂₅ oxide", "nominal_atomic_percent": {"Al": 12.77, "Hf": 13.83, "O": 64.54, "Ti": 8.87}, "how_its_cells_were_made": "The learned potential PET-MAD-S 1.6 cooled 6 melts of about 102 atoms (starting temperature 3800 to 4400 K) at 84 to 96 K/ps, with its pressure corrected to DFT's, to 45% of their starting temperature, and then to 300 K in a few ps. VASP, in r²SCAN+rVV10 without spin, then relaxed each glass's atoms and volume at 0 K. Springs kept the hot anions from pairing. So fast a quench leaves more disorder than a real glass has, and the composition may really crystallise or unmix.", "cells": 6, "density": {"method": "The volume that VASP's r²SCAN+rVV10 gave after the learned potential's quench.", "known_error": "It was 4% from the measured density (root mean square) in 45 oxide glasses and dense films.", "g_per_cm3": 6.28}, "thermal_conductivity": {"method": "Calculated by the harmonic theory of Allen and Feldman, in r²SCAN+rVV10 without spin, by our plane-wave PAW DFT code. That relaxed each cell's atoms again at its volume, to 0.003 eV/Å, and found its force constants by perturbation theory, at 500 eV and Γ. They were interpolated to 4×4×4 wavevectors, with the long-ranged forces of the Born charges. A mode's diffusivity sums its couplings to the others by the heat flux, and we gave that sum's delta function a Gaussian's standard deviation of 1.3 meV, which is four spacings of the lower half of the modes. The modes have Bose–Einstein statistics, and the structure is frozen at every temperature. Anharmonicity, the long free paths of sound waves, any electrons' heat and a film's interfaces are left out.", "known_error": "It usually reads low, and it failed its check on films. For about 55 bulk oxide glasses at room temperature, it gave a median 0.8 of the measured value, and 0.65 to 1.1 for eight in ten. About a quarter of those were measured as diffusivities, which we multiplied by our own heat capacities. For 19 oxide and nitride films the median was 0.8 too, but that range was 0.5 to 1.6, and it predicted the changes between one laboratory's films no better than assuming none. In–Zn and In–Ga–Zn oxides read 0.45 to 0.75, and no oxide of Hf or Zr could be checked. Other temperatures are nearly unchecked, and the cold values can be much lower still, as Si₃N₄'s was at 100 K.", "numerical_tests": "In tests on three to fourteen oxide cells each, other k-points, a higher cutoff or HSE06 moved the value at 300 K by under 2%. Twice the atoms moved Al₂O₃'s by 2%, and SiO₂'s by −1 ± 8%. VASP's force constants, with our own sum, agreed within 3% in two cells.", "at_300_k_w_per_m_k": 0.981, "its_standard_error_over_the_cells": 0.02, "by_cell_at_300_k_w_per_m_k": {"1": 1.0, "2": 1.04, "3": 0.959, "4": 0.998, "5": 0.923, "6": 0.969}, "thermal_diffusivity_at_300_k_mm2_per_s": 0.376, "by_temperature_w_per_m_k": {"100 K": 0.404, "150 K": 0.608, "200 K": 0.77, "250 K": 0.891, "300 K": 0.981, "400 K": 1.1, "500 K": 1.16, "600 K": 1.2}}, "minimum_thermal_conductivity": {"method": "Cahill and Pohl's formula, for comparison, with the speeds of sound from Voigt's averages of VASP's r²SCAN+rVV10 elastic constants. For those a learned potential proposed how the ions follow a strain.", "known_error": "For about 75 oxides and nitrides, the value at 300 K was a median 1.0 times the measured one, and 0.7 to 1.6 for eight in ten. Such cells' Young's moduli average about a fifth under the measured ones, so the speeds are probably a tenth low.", "longitudinal_and_transverse_speeds_km_per_s": [5.74, 3.07], "at_300_k_w_per_m_k": 1.1, "at_high_temperature_w_per_m_k": 1.3}, "thermodynamics": {"method": "Our harmonic sums over the same r²SCAN+rVV10 modes of our DFT code, at constant volume.", "known_error": "They weren't checked against measurements. They leave out anharmonicity, expansion, the glass transition and the configurational entropy.", "heat_capacity_j_per_g_k": {"100 K": 0.148, "150 K": 0.238, "200 K": 0.313, "250 K": 0.371, "300 K": 0.415, "400 K": 0.474, "500 K": 0.508, "600 K": 0.529}, "vibrational_entropy_at_300_k_j_per_k_and_mole_of_atoms": 17.0, "zero_point_energy_mev_per_atom": 77.3}, "vibrations": {"method": "Our sums over the same harmonic r²SCAN+rVV10 modes and Allen–Feldman diffusivities of our DFT code, with the cells pooled. A participation ratio is 1 where all atoms share a mode's energy equally.", "known_error": "They weren't checked against measurements. In four cells of various glasses, VASP's wavenumbers agreed within about 5 cm⁻¹ (root mean square). So small a cell describes the lowest band poorly, and overstates a localised mode's participation ratio.", "columns": ["per cent of the modes", "their mean diffusivity in mm²/s", "per cent of the conductivity at 300 K", "their mean participation ratio at Γ", "per cent of the infrared intensity at Γ, by the Born charges of every cell"], "by_wavenumber_per_cm": {"0 to 100": [6.5, 0.59, 14.3, 0.17, 0.7], "100 to 200": [14.3, 0.39, 20.0, 0.29, 4.6], "200 to 300": [15.0, 0.381, 19.0, 0.42, 11.0], "300 to 400": [14.7, 0.385, 16.8, 0.43, 17.2], "400 to 500": [14.2, 0.341, 12.5, 0.4, 18.3], "500 to 600": [12.3, 0.297, 8.0, 0.35, 19.2], "600 to 700": [9.4, 0.28, 4.6, 0.31, 16.1], "700 to 800": [7.6, 0.302, 3.2, 0.26, 7.3], "800 to 900": [5.1, 0.244, 1.4, 0.16, 4.4], "900 to 1000": [0.9, 0.158, 0.1, 0.05, 1.1], "1000 to 1100": [0.1, 0.006, 0.0, 0.02, 0.0]}}, "dielectric_response": {"method": "Perturbation theory in r²SCAN+rVV10 by our DFT code, on a shifted 2×2×2 mesh, with the ions' part from the harmonic modes at Γ. One soft mode can dominate that part in a cell, so these are medians over every cell.", "known_error": "These weren't themselves checked against measurements. In 356 oxide cells both constants were a median 2% above those of a method in VASP, whose static constant erred by about 25% against measured oxides. That one was 1.6 to 1.8 times too high for five of nine films with much La or Zr, and only 0.4 to 0.6 of the four highest measured constants, those of Nb₂O₅, SrTa₂O₆, LaLuO₃ and a bismuth borate.", "electronic_dielectric_constant": 4.22, "static_dielectric_constant": 18.2, "mean_born_charges_e": {"Al": 3.08, "Hf": 5.07, "O": -2.32, "Ti": 4.66}}, "run_times": ["r²SCAN+rVV10 relaxation, perturbation theory with a field and Allen–Feldman sums in our DFT code, 6 runs (99 to 104 atoms): 528 to 728 s each on 16 vCPUs (AMD EPYC)."]}